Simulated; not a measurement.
{"formula": "Mo2Br8Cl", "space_group": "C2/m", "property": "refractive index and optical absorption", "method": {"name": "r²SCAN+U+rVV10 by independent particles, moved to HSE06's gap, without excitons, local fields, phonons or spin–orbit coupling", "program": "dft", "known_error": "Our tests don't cover a spectrum that fails its checks."}, "notes": ["The remaining notes are on the crystal's structure and ground state.", "r²SCAN+U+rVV10 can choose the wrong magnetic order, or give one to a crystal that really has none."], "caution": "Some of these results are doubtful; see the notes after them.", "structure": {"cell": {"a": 8.14, "b": 11.297, "c": 8.057, "beta": 90}, "sites": [["Mo", "4i", 0.1093, 0, 0.2885], ["Br", "4i", 0.2068, 0, 0.5888], ["Br", "4i", 0.3907, 0, 0.1929], ["Br", "8j", 0.0627, 0.2149, 0.2918], ["Cl", "2a", 0, 0, 0]], "relaxed_in": "r²SCAN+U+rVV10 (U = 2.7 eV on Mo)", "starting_structure": "a calculated one from the Alexandria database"}, "values": {"refractive_index_at_589_nm": null, "onset_of_direct_absorption_at_1_per_μm_eV": null}, "ground_state": {"method": "r²SCAN+U+rVV10", "program": "dft", "energy_above_hull_meV_per_atom": 175, "magnetic_order": "antiferromagnetic"}, "notes_on_the_results": {"notes": ["The unshifted direct gap is under 0.15 eV. The dipoles grow as one over that gap, and a shift doesn't shrink them, so the absorption near the edge can be far too high. So none of the figures in these notes is given as a value.", "Optical spectrum by independent particles, in the DFT code with r²SCAN+U+rVV10, without excitons, local fields, phonons or spin–orbit coupling. Every transition is moved up by 0.24 eV, which makes the least direct gap 0.39 eV, as in HSE06. That is also its band gap.", "The transition across r²SCAN+U+rVV10's least direct gap is weak: its Kane energy 2|p|²/m is 0.01 eV, as a mean over polarisations. The first one at that point whose mean Kane energy is 1 eV or more lies 2.99 eV higher.", "Averaged over polarisations, absorption reaches 1 per μm (10⁴ cm⁻¹) at 0.41 eV, which is 0.02 eV above the band gap of 0.39 eV, and 10 per μm at 1.09 eV. At 589 nm (2.10 eV) it is 15 per μm.", "Some polarisation reaches 1 per μm at 0.39 eV, and at 1.10 eV all of them do, a spread of 0.71 eV. The first polarisation lies at 23° from a and the last at 4° from a, 19° apart.", "Up to 7 eV, the mean ε₂, smoothed by 0.1 eV, has 5 peaks, of which the lowest in energy and the most prominent are 5.9 at 1.3 eV, 4.3 at 1.8 eV, 4.3 at 4.0 eV and 4.1 at 5.3 eV.", "With the ions held, the mean permittivity is 7.67 in the static limit, for a long-wave index of 2.77 and a birefringence of 0.881. At 589 nm the mean refractive index is 1.67 (1.44 along b, 1.81 at 30° from a and 1.91 at 30° from c), with a birefringence of 0.474. That photon's energy lies above the direct gap, so the index there is the real part of a complex one, and can change fast with the wavelength. The mean index doesn't rise from 656 nm to 486, where it is 2.04 and 1.83, so it has no Abbe number.", "Sunlight (AM1.5G) offers 67.0 mA/cm² above the band gap of 0.39 eV, of which a film 500 nm thick on a mirror, with no reflection at its front, absorbs 64.0. With only the radiative loss of a perfect absorber with that gap, the film's efficiency would be 8.8%.", "The shift exceeds the gap that it corrects, so the strength of the absorption near the edge is uncertain. In a magnet one shift for all transitions is crude, and those within an ion's own shell, which colour many such crystals, are missing. Local fields would lower the index and the absorption most for light polarised perpendicular to its chains.", "The remaining notes are on the crystal's structure and ground state.", "A U works against bonds between atoms of Mo or W, and favours moments in their place. In this crystal, atoms of Mo or W have moments, and their polyhedra share edges or faces. Not all such neighbours really bond. But if these do, their moments, their couplings and the gap may be false, and a form with shorter bonds may be more stable.", "The gap in r²SCAN+U+rVV10 may be too narrow, but a U on Mo or W can also open a gap in a crystal that is really a metal."]}, "run_times": {"this_property": ["HSE06 single point with band energies, 3 runs (22 atoms, 12 k-points, spin-polarised): from 36 s to 57 s (both of those: bands at 3 k-points) on 32 vCPUs (Intel Xeon), summing to 2.4 min.", "PBEsol+U single point, 4 runs (22 atoms, 9 k-points, spin-polarised): 17 to 27 s each on 4 vCPUs (Intel Xeon), summing to 85 s.", "PBEsol+U search for the lowest filling of the orbitals (22 atoms, 9 k-points, spin-polarised, light settings): 1.8 min on 4 vCPUs (Intel Xeon).", "r²SCAN+U+rVV10 single point with independent-particle optics (22 atoms, 147 k-points, 238 bands, k·p interpolation between the k-points, spin-polarised): 6.1 min on 16 vCPUs (Intel Xeon).", "r²SCAN+U+rVV10 single point with independent-particle optics (22 atoms, 147 k-points, 1 k-point for the optics, 50 empty bands, spin-polarised): 3.2 min on 16 vCPUs (Intel Xeon).", "Together these used 3.9 vCPU-hours."]}}